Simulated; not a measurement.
{"molecule": "AsCl2(NCO)", "what": "The cross section and rate for the ionisation of dichloro(isocyanato)arsine by electrons, with its polarisability, in the gas", "formula": "CAsCl2NO", "ligands": {"NCO": "isocyanato"}, "about": "Each species is calculated as one molecule in vacuum, in its lowest form found. Molecules are chosen to fill series, and some have never been made.", "series": ["The ions of MCl2(NCO), in the gas", "The ions of As(NCO)X2, in the gas", "The ions of AsCl2X, in the gas", "The ions of AsCl₃₋ₙ(NCO)ₙ, in the gas"], "method": {"structure": "The lowest form found of the neutral, a singlet, from starts that the learned potential OrbMol-v2 proposed. It was relaxed in ωB97X-D3(BJ), in PySCF.", "cross_section": "The binary-encounter-Bethe (BEB) model of Kim and Rudd (Phys. Rev. A 50, 3954), a formula with no fitted constant, on the binding and kinetic energies of Hartree–Fock orbitals from PySCF 2.15.1. Those are in def2-TZVP. The level with the largest share (94%) of the orbital that ωB97X-D3(BJ)'s ion lacks is moved to ωB97M-V's vertical ionisation energy, as is any that lies above that, and the others keep Hartree–Fock's energies, which are often too deep. The rates depend strongly on those levels, so they're rougher than the peak. It's the total over all the ions that a collision gives, but leaves out excitation followed by autoionisation. Orbitals of like energies are listed together. Atoms beyond Ne have that basis uncontracted, and SBKJC core potentials, after Huo and Kim (Chem. Phys. Lett. 319, 576). Ionisation from those cores is left out.", "on_G₀W₀'s_levels": "The same sum, on ωB97X-D3(BJ)'s orbitals in that basis, with their binding energies from PySCF's G₀W₀ (density-fitted, by analytic continuation), and with no level moved. Each estimates a band of the photoelectron spectrum, without spin–orbit coupling, though beyond about 20 eV a real band often breaks up into satellites. Levels that DFT puts deeper than 40 eV only keep DFT's energies, and are marked so. A level's make-up is Löwdin's, in the free atoms' orbitals.", "dipole_and_polarisability": "ωB97M-V without its VV10 term, in PySCF, with all electrons in x2c-TZVPPall and diffuse functions. The polarisability is the electronic part alone, from the dipole in small static fields."}, "checks_against_measurements": ["On 13 measured peak cross sections of main-group molecules (etchants, CO2 and halides of Si, Ga, Ge and Sn), BEB on Hartree–Fock's levels is off by a mean of 1.54 Å² (20.6%), and it misses the limits that were set beforehand (20% in values, 50% in their differences, and 85% of those with the right sign). Its mean signed error is -9.8%, and its largest is 3.71 Å². Its differences between related molecules are 38% off, and 10 of the 11 that are clearly not zero have the right sign. On those 13, BEB on G₀W₀'s levels is off by 22.7%, and misses the limits too. On 7 more (alcohols, oxides of nitrogen and C2H2), which are too few to judge, the two are off by 12.5% and 20.6%, or 16.1% and 19.5% with a rough value for SiMe4.", "The rates, and the cross sections away from the peak, aren't checked.", "On 240 measured photoelectron bands up to 20 eV, of 50 small closed-shell molecules with no metal (matched in order), G₀W₀ is off by a mean of 0.24 eV (1.6%) and at most 1.0 eV, which passes the limit of 3% that was set beforehand. On 58 measured first bands of closed shells, many with heavy atoms, G₀W₀ is off by a mean of 0.15 eV (1.3%) and at most 0.5 eV, which passes the limit of 3% that was set beforehand. Radicals' aren't checked.", "On 16 measured polarisabilities (of hydrides, halides, three metallocenes and OsO4), ωB97M-V is off by a mean of 0.31 Å³ (3.6%), which passes the limit of 6% that was set beforehand, as do its trends. It had no case like this one, so this counts as unchecked."], "vertical_ionisation_energy_eV": {"ωB97M-V": 11.02, "PBE0-D3(BJ)": 10.86, "r²SCAN-D4": 10.66, "B2GP-PLYP-D3(BJ)": 10.98, "CCSD(T)": 11.03}, "Hartree–Fock_orbitals_[binding_eV,kinetic_eV,electrons]": [[11.6, 23.5, 2, "moved to the ionisation energy"], [12.4, 40.9, 2], [12.7, 25.8, 2], [12.7, 39.1, 2], [13.5, 29.5, 2], [14.0, 28.0, 2], [14.7, 26.5, 2], [15.6, 24.8, 2], [18.3, 37.5, 2], [18.4, 44.3, 4], [20.7, 68.7, 2], [23.9, 29.6, 2], [29.9, 14.8, 2], [31.0, 15.1, 2], [34.9, 54.7, 2], [40.8, 75.6, 2], [311.0, 436.0, 2], [424.7, 601.8, 2], [561.7, 794.4, 2]], "BEB_cross_section_Å²": {"12 eV": 0.122, "15 eV": 1.19, "20 eV": 3.91, "30 eV": 8.1, "50 eV": 11.8, "70 eV": 12.7, "100 eV": 12.5, "200 eV": 10.0, "500 eV": 5.94, "1000 eV": 3.61}, "its_peak": {"eV": 78, "Å²": 12.8}, "BEB_rate_coefficient_for_Maxwellian_electrons_m³_per_s": {"kT = 2 eV": {"value": 1.6e-16, "with_the_methods'_highest_and_lowest_ionisation_energies": [1.6e-16, 1.8e-16]}, "kT = 3 eV": {"value": 1.7e-15, "with_the_methods'_highest_and_lowest_ionisation_energies": [1.7e-15, 1.8e-15]}, "kT = 5 eV": {"value": 1.3e-14, "with_the_methods'_highest_and_lowest_ionisation_energies": [1.3e-14, 1.4e-14]}, "kT = 10 eV": {"value": 7.9e-14, "with_the_methods'_highest_and_lowest_ionisation_energies": [7.9e-14, 8.1e-14]}}, "on_G₀W₀'s_levels": {"G₀W₀_levels_[binding_eV,kinetic_eV,electrons,make-up]": [[11.2, 25.0, 2, "55% Cl 3p, 23% As 4p"], [11.5, 44.3, 2, "40% N 2p, 36% Cl 3p"], [11.8, 42.9, 2, "39% N 2p, 39% Cl 3p"], [11.9, 26.1, 2, "95% Cl 3p"], [12.5, 29.8, 2, "76% Cl 3p"], [13.0, 29.1, 2, "75% Cl 3p"], [13.7, 25.6, 2, "54% Cl 3p, 23% As 4p"], [14.7, 24.9, 2, "63% Cl 3p, 20% As 4p"], [16.6, 45.2, 4, "34% O 2p, 30% C 2p"], [16.8, 38.4, 2, "21% O 2p"], [18.2, 67.7, 2, "57% O 2p, 20% O 2s"], [21.3, 27.0, 2, "32% As 4s, 30% N 2p"], [25.4, 14.9, 2, "89% Cl 3s"], [26.5, 16.9, 2, "68% Cl 3s"], [29.6, 53.9, 2, "44% N 2s, 24% C 2p"], [34.8, 76.8, 2, "55% O 2s"], [284.1, 435.2, 2, "99% C 1s", "DFT's"], [393.3, 601.3, 2, "100% N 1s", "DFT's"], [525.0, 793.7, 2, "100% O 1s", "DFT's"]], "BEB_cross_section_Å²": {"12 eV": 0.158, "15 eV": 1.73, "20 eV": 4.95, "30 eV": 9.64, "50 eV": 13.6, "70 eV": 14.5, "100 eV": 14.1, "200 eV": 11.2, "500 eV": 6.58, "1000 eV": 3.98}, "its_peak": {"eV": 75, "Å²": 14.5}, "BEB_rate_coefficient_for_Maxwellian_electrons_m³_per_s": {"kT = 2 eV": 2.3e-16, "kT = 3 eV": 2.3e-15, "kT = 5 eV": 1.7e-14, "kT = 10 eV": 9.5e-14}, "agreement": "Its first level, at 11.15 eV, is 1% above ωB97M-V's vertical ionisation energy without its spin–orbit shift. Its peak is 14% above that on Hartree–Fock's levels, and its rate at kT = 3 eV is 33% above theirs."}, "in_ωB97M-V": {"dipole_moment_D": 2.04, "mean_polarisability_Å³": 11.7}, "atoms_in_ωB97X-D3(BJ)_Å": "As 0.000 0.000 0.000; Cl -0.266 1.358 1.670; Cl 1.935 0.717 -0.669; O -1.071 3.127 -1.912; C -1.033 2.028 -1.552; N -1.052 0.857 -1.224", "run_times": ["ωB97X-D3(BJ) relaxations of a neutral species, with its vibrations, and its single points in four functionals and with spin–orbit coupling, and its ions at that structure, its Hartree–Fock orbitals and its dipole in small fields, in PySCF (6 atoms): 879 s on 4 vCPUs (AMD EPYC).", "ωB97X-D3(BJ) single points of a neutral and its cation, with the neutral's Hartree–Fock orbitals and G0W0 levels, in PySCF (6 atoms): 96 s on 4 vCPUs (AMD EPYC)."]}